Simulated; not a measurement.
{"series": "Rh(C2H4)(PF3)2*, on the clean faces of conductors", "what_changes": "the face", "about": "These values are gathered from the members' own records, and the series may have further members that aren't given here. A pair of members is compared in the methods that have both. The methods disagree on it if two put it in opposite orders, each by more than any stated margin, and it's otherwise too close to tell if one is within that margin. Signs are counted likewise. A percentage is null where the mean size is within the margin. Agreement between methods doesn't show that they're right.", "quantities": [{"quantity": "the energy of Rh(solid) + 2 CH4(g) + 6 HF(g) + 2 PH3(g) → Rh(C2H4)(PF3)2* + 8 H2(g), in eV", "methods_and_checks": ["Plane-wave PAW DFT. rev-vdW-DF2 made the structures and vibrations, from starts that learned potentials proposed, and r²SCAN+rVV10, optB88-vdW and RPBE are single points on those structures. optB88-vdW is close kin to rev-vdW-DF2, so their agreement shows little, and RPBE has no dispersion, so it binds large fragments too weakly. A star marks what is adsorbed. Each fragment is alone in its cell on a clean face, where a film that grows is crowded and rough. Energies are electronic, with no zero-point energy unless they say so. Against 9 binding energies of H, O and small molecules on Ru, Rh and Ir, derived from measurements, the mean absolute error was 0.33 eV (29% of the mean size) in rev-vdW-DF2, 0.49 (43%) in r²SCAN+rVV10, 0.33 (29%) in optB88-vdW and 0.29 (25%) in RPBE. In rev-vdW-DF2, all of them were too strong. RPBE's error is mostly that of NH₃ and two alkanes, which it binds too weakly or not at all. In rev-vdW-DF2, 7 differences between them of over 0.2 eV (0.61 on average) were 25% off, and 100% had the right sign. So rev-vdW-DF2 missed our pass mark (0.2 eV and 25%, with differences under 50% off and 85% right in sign). Trends between faces are barely tested. No measured case had a halogen, a precursor or a large ligand, or was on Mo or a compound. In all 26 whole reactions that were checked against tabulated enthalpies (of metal halides, carbonyls and RuO₄), all four methods put the way from the gaseous precursor to the film too far uphill, by a mean 1.6 to 1.9 eV a molecule (47% to 57% of the mean size). Their spread doesn't show this error, and how it's shared among the steps is unknown."], "members": [{"member": "Rh(111)", "rev-vdW-DF2": -3.64, "r²SCAN+rVV10": -4.51, "optB88-vdW": -4.01, "RPBE": -0.82}, {"member": "RhAl(110)", "rev-vdW-DF2": -3.51, "r²SCAN+rVV10": -4.02, "optB88-vdW": -3.89, "RPBE": -1.1}], "agreement": {"margin": 0.05, "all methods but RPBE": {"on_each_member's_sign": {"agree": 2, "disagree": 0}, "on_each_pair's_order": {"agree": 1, "disagree": 0}}, "all methods": {"on_each_member's_sign": {"agree": 2, "disagree": 0}, "on_each_pair's_order": {"agree": 0, "disagree": 1}}, "r²SCAN+rVV10 against rev-vdW-DF2": {"on_each_member's_sign": {"agree": 2, "disagree": 0}, "on_each_pair's_order": {"agree": 1, "disagree": 0}, "mean_difference": -0.69, "mean_absolute_difference_as_percent_of_the_mean_size": 19.3, "mean_absolute_difference_in_changes_between_members_as_percent_of_their_mean_size": 276.9}, "optB88-vdW against rev-vdW-DF2": {"on_each_member's_sign": {"agree": 2, "disagree": 0}, "on_each_pair's_order": {"agree": 1, "disagree": 0}, "mean_difference": -0.375, "mean_absolute_difference_as_percent_of_the_mean_size": 10.5, "mean_absolute_difference_in_changes_between_members_as_percent_of_their_mean_size": 7.7}, "RPBE against rev-vdW-DF2": {"on_each_member's_sign": {"agree": 2, "disagree": 0}, "on_each_pair's_order": {"agree": 0, "disagree": 1}, "mean_difference": 2.62, "mean_absolute_difference_as_percent_of_the_mean_size": 73.1, "mean_absolute_difference_in_changes_between_members_as_percent_of_their_mean_size": 315.4}}}]}